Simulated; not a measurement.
{"formula": "MnPt6Sb", "space_group": "P4/mmm", "property": "altermagnetism and spin splitting", "method": {"name": "r²SCAN", "program": "dft", "known_error": "Its classing of a given order agreed with a second analysis for all 137 antiferromagnets in our tests, so it is as sure as the calculated order and structure."}, "notes": ["The values leave out spin–orbit coupling.", "The remaining notes are on the crystal's structure and ground state.", "r²SCAN can give a metal moments that are too large, or that the real one lacks, and can choose the wrong order."], "values": {"is_altermagnet": false, "largest_spin_moment_within_a_sphere_μB": 4.2}, "structure": {"cell": {"a": 3.97, "c": 8.013}, "sites": [["Mn", "1a", 0, 0, 0], ["Pt", "1c", 0.5, 0.5, 0], ["Pt", "1d", 0.5, 0.5, 0.5], ["Pt", "4i", 0, 0.5, 0.2407], ["Sb", "1b", 0, 0, 0.5]], "relaxed_in": "r²SCAN", "starting_structure": "a calculated one from the Alexandria database"}, "ground_state": {"method": "r²SCAN", "program": "dft", "energy_above_hull_meV_per_atom": 35, "magnetic_order": "antiferromagnetic"}, "notes_on_the_results": {"notes": ["In the calculated order, spins are parallel out to 7.94 Å, and opposed in all of the Mn–Mn pairs at 8.01 Å and in none at 8.88 Å. The real crystal's pattern can be another.", "It isn't an altermagnet, since a translation takes one spin's atoms to the other's, which makes the two spins' bands the same at every k-point. None of the orders that were searched is one."]}}